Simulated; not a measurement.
{"formula": "TlReF6", "space_group": "C2/m", "property": "band gap and magnetic moments under pressure", "method": {"name": "r²SCAN, from cells of slightly less and more volume with the shape and atoms relaxed, at 0 K", "program": "dft", "known_error": "In our tests of r²SCAN on nine mostly stiff crystals without moments, the gap's dE/d ln V was on average 1.0 eV from the measured one and its dE/dP 7 meV per GPa, though a soft crystal's error per GPa can be many times that, and those tests say nothing of a magnet's slopes."}, "notes": ["The slopes leave out spin–orbit coupling, which can change them.", "The remaining notes are on the crystal's structure and ground state.", "The magnetic orders were compared without spin–orbit coupling, which is strong on Re, and can change which is lowest.", "r²SCAN can choose the wrong magnetic order, or give one to a crystal that really has none."], "caution": "Some of these results are doubtful; see the notes after them.", "values": {"gap_slope_with_pressure_meV_per_GPa": -43.5, "gap_slope_with_log_volume_eV": 0.87, "least_direct_gap_slope_with_log_volume_eV": 0.5, "log_moment_slope_with_log_volume": 0.03, "hydrostatic_bulk_modulus_GPa": 20.1}, "structure": {"cell": {"a": 6.882, "b": 7.875, "c": 4.98, "beta": 100.95}, "sites": [["Tl", "2a", 0, 0, 0], ["Re", "2d", 0, 0.5, 0.5], ["F", "4i", 0.236, 0, 0.5793], ["F", "8j", 0.0892, 0.3327, 0.7626]], "relaxed_in": "r²SCAN", "starting_structure": "a calculated one, made by putting other elements into a structure from the Materials Project or the Crystallography Open Database and relaxing it with the learned potential PET-OMat"}, "ground_state": {"method": "r²SCAN", "program": "dft", "energy_above_hull_meV_per_atom": 0, "band_gap_eV": 0.39, "band_gap_with_spin_orbit_eV": 0.43, "magnetic_order": "ferromagnetic", "kind_of_order_is_decided_in_this_method": false}, "notes_on_the_results": {"notes": ["With 1% less and more volume (steps of 0.01 in ln V), and the shape and atoms relaxed, in the same magnetic order, the pressure changes by +0.21 and −0.19 GPa, which is a bulk modulus of 20.1 GPa. Each 1% of volume changes a by 0.25%, b by 0.39% and c by 0.33%, and the angles too.", "The r²SCAN gap changes by −9 meV when squeezed and by +9 meV when stretched, so dE/d ln V is 0.87 eV and dE/dP is −43.5 meV per GPa.", "The least direct gap changes by −5 meV when squeezed and by +5 meV when stretched, so its dE/d ln V is 0.50 eV and its dE/dP is −24.8 meV per GPa.", "The integral of the spin density's size, which is 0.26 μB per atom, changes by −0.03% when squeezed and by +0.03% when stretched, so d ln m/d ln V is 0.03. The net moment doesn't change.", "Its elastic constants didn't settle whether the structure is mechanically stable, and these results are for it with its symmetry kept.", "A slope of under 1 eV in the volume is within the method's error, so even its sign is unsure.", "The remaining notes are on the crystal's structure and ground state.", "The crystal's relaxation began in space group R-3m with 8 atoms in the primitive cell, and didn't keep that symmetry.", "The magnetic order is undecided, since the lowest states are too close to rank with confidence.", "The gap depends on the order: in r²SCAN and on the same k-points, another state, with opposed spins and no net moment, has a gap that is 0.11 eV wider.", "Without a U, the gap in r²SCAN of a compound with moments on an open d shell can be several times too narrow."]}, "run_times": {"this_property": ["r²SCAN relaxation in a fixed cell, 9 runs (16 atoms, 147 k-points, spin-polarised): from 9 s (1 step) to 50 s (6 steps) on 16 vCPUs, summing to 4.1 min.", "r²SCAN single point, 3 runs (8 atoms, 288 k-points, spin-polarised): 4 to 7 s each on 16 vCPUs (AMD EPYC), summing to 17 s.", "r²SCAN single point with band energies, 3 runs (8 atoms, 288 k-points, spin-polarised): from 6 s to 16 s (both of those: bands at 78 k-points) on 16 vCPUs, summing to 29 s.", "Together these used 77 vCPU-minutes."]}}